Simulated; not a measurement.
{"formula": "HfPd2Au2", "space_group": "C2/m", "property": "Bader charges", "method": {"name": "r²SCAN, with Bader's analysis of the density", "program": "our DFT code", "known_error": "In our tests on over 100 crystals, our DFT code's and VASP's mean charges of an element differed by 0.01 e in the median, and by about 0.3 e at most, in perchlorates, where our DFT code's match a calculation with all the electrons."}, "notes": ["Sites are numbered by element in the order of the structure's list, and are given only where an element's atoms differ by 0.05 e or more.", "A Bader charge is not an oxidation state: in a salt it's usually smaller, and in an alloy it also counts how the atoms share the space.", "Our own script averages the atoms' charges, and gives any maximum of the density on a bond between two like atoms of a non-metal or metalloid to those atoms.", "Electrons between the atoms, as in an electride, count as an atom's unless the density has a maximum there.", "The values leave out spin–orbit coupling."], "values": {"mean_charges_e": {"Hf": 1.91, "Pd": -0.4, "Au": -0.56}, "charges_of_unlike_sites_e": {"Pd1": -0.43, "Pd2": -0.36, "Au1": -0.6, "Au2": -0.52}, "mean_basin_volumes_Å3": {"Hf": 12.5, "Pd": 16.7, "Au": 18.9}}, "structure": {"cell": {"a": 9.217, "b": 3.95, "c": 9.196, "beta": 90.39}, "sites": [["Hf", "4i", 0.2455, 0, 0.244], ["Pd", "4i", 0.3483, 0, 0.9475], ["Pd", "4i", 0.4491, 0, 0.6532], ["Au", "4i", 0.0517, 0, 0.8513], ["Au", "4i", 0.1495, 0, 0.5488]], "relaxed_in": "r²SCAN", "starting_structure": "a calculated one from the Alexandria database"}, "ground_state": {"method": "r²SCAN", "program": "our DFT code", "energy_above_hull_meV_per_atom": 5, "magnetic_order": "none"}, "run_times": {"this_property": ["Our DFT code, r²SCAN single point with Bader charges (10 atoms, 648 k-points): 25 s on 16 vCPUs (AMD EPYC)."]}}